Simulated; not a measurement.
{"property": "core-level binding energies and their shifts (XPS)", "surface": "bare α-Al₂O₃(0001)", "species": "AlEt3 (triethylaluminium), adsorbed whole. Its Al is bonded to 1 Al and 1 O of the surface; 1 of its C is bonded to 1 Al of the surface. Within the slab 2 Al–O bonds formed.", "structure_from": "r²SCAN+rVV10 in our DFT code relaxed it, after a search with a learned potential. It's the lowest structure found in which the adsorbate stays whole, but the search also met a lower product of a reaction. In that functional it lies at -2.98 eV from the clean slab and the free adsorbate.", "series": ["Core levels after adsorption of compounds of Al on bare α-Al₂O₃(0001), changing the ligands", "Core levels after adsorption of AlEt3 on bare oxides, changing the oxide", "Core levels after adsorption of AlEt3 on α-Al₂O₃(0001), changing how the surface is ended"], "slab": "The slab was cut from the bulk crystal, with 4 Al–O₃–Al layers, of which the lowest is held. Its back is bare and relaxed. Here its cell has 57 Al, 84 O, 6 C and 15 H in all, on 1.37 nm², which makes 0.73 of the added species per nm².", "definition": "A binding energy is the energy that takes one electron out of that atom's core shell, with the other electrons relaxed and the nuclei held, as in the main line of an X-ray photoelectron spectrum (XPS). It counts from the clean face's vacuum level, with the substrate's own lines held where they are on the clean face, as spectra are aligned in practice. A measured spectrum counts from the sample's Fermi level, and so lies several eV lower, so it's the distances between the lines here, the substrate's included, that compare with one. A shift is this line less the other, so that a positive one is a higher binding energy. Its initial-state part is the change in the depth of the shell's Kohn–Sham level without a hole, and its final-state part is the rest, which is negative where the hole is better screened. Satellites, multiplets and vibrations are left out.", "method": "Plane-wave PAW DFT in VASP 6.6.1, in r²SCAN, HSE06 and PBEsol, all on that one structure, with a cutoff of 450 eV, real-space projectors, Gaussian smearing of 0.05 eV, the Γ point, and the Coulomb kernel cut off across the vacuum. The PAW files are Al_GW, O, C and H. Each energy is the difference of two self-consistent total energies, with and without the hole (ΔSCF). The hole is spherical and has no spin, and the rest of the core is frozen. The runs have no spin. The electron leaves the slab. Our own classical correction turns the thin slab, with a hole in every cell, into a thick solid with one hole. It treats the hole as a charge in a layered dielectric (after Komsa and Pasquarello, Phys. Rev. Lett. 110, 095505, 2013), whose permittivity is the slab's own answer to a field in r²SCAN. With a hole the bands' fillings are held, with few or no empty bands, so VASP's warnings of too few bands and of their order are expected. The energy is minimised until a step gains under 3 meV, or for at most 16 steps (twice, if those still gain over 30), in PBEsol from the ground state's orbitals, and then in each other functional from the last one's. That aims at the state which grows out of the ground state, though where the hole pulls an empty level down, electrons can drift into it. Charges are Bader's, from critic2, and count the hole's own. They're only a rough guide to a shift, since a hole makes its atom's basin swell, and the border between two atoms of one element moves easily. So a species' gain of Bader electrons overstates what the hole draws from the slab, most of all where its atom is bonded to the surface. A bond here is a distance within about 0.4 Å of the sum of two covalent radii.", "scale": "The calculation gives only differences, so each functional is made to match one measured line of each element, which no shift depends on: Al 2p3/2 at 72.7 eV from the Fermi level in aluminium (as given by Preobrajenski et al., 2021), with HSE06 made to match r²SCAN on AlCl3 gas instead; C 1s at 290.84 eV in CH4 gas (as given by Wang and Chong, 2025); O 1s at 539.9 eV in H2O gas (as given by Ozaki et al., 2016). ", "known_errors": "Our lab check was on OH, water and small molecules on oxides, half of them on TiO₂. r²SCAN missed 14 measured shifts between two lines of one element in one sample by 0.30 eV on average, or 11% of their mean size (HSE06 by 0.31 eV and PBEsol by 0.29 eV), and by 1.1 at most, and had the right sign in 14 of the 14 of 0.2 eV or more. It missed 4 distances between lines of unlike elements by 0.34 eV on average, or 0.16% (HSE06 by 0.26 eV and PBEsol by 0.53 eV), and by 0.5 at most. That met our own marks. It had no case like this one, with such a species on this sort of substrate, so these values' errors may be larger. The scale of Al is set in a metallic crystal, and carries over to other materials less well. On such scales r²SCAN's binding energies of gases were off from measurements by -0.1 to +0.1 eV for Sn, -1.2 to -0.3 eV for Ti, -1.1 to -0.3 eV for Cr, +0.3 to +0.4 eV for Fe and +0.2 to +0.9 eV for Co (at most 0.3%), and no other element was tested. A distance between such a line and another element's has that error too, and shifts between like compounds should be surer. On the molecules by which we chose the PAW files, r²SCAN's shifts differed on average from those of all-electron PySCF, whose whole core relaxes, by 0.15 eV for Al (6%; 6 molecules; 0.09 eV in the final-state part alone), 0.05 eV for C (1%; 10 molecules; 0.03 eV in the final-state part alone) and 0.03 eV for O (2%; 8 molecules; 0.05 eV in the final-state part alone). In tests on a few insulators and semiconductors, a line moved by 0.03 eV on average and 0.16 at most with the holes twice as far apart, at the same coverage (21 holes, in PBEsol); by 0.03 eV on average and 0.10 at most with a thicker slab (9 holes, in PBEsol); by 0.01 eV on average and 0.08 at most with a finer k-mesh (15 holes, in PBEsol); by 0.03 eV on average and 0.13 at most with a cutoff of 600 eV and exact projectors (9 holes, in r²SCAN). Between our thin slabs of one compound, the distance of the substrate's own lines from each other varies by up to about 0.4 eV (0.7 in SrTiO₃). No shift of a surface species from a free molecule was checked against measurements, and such a one also has the error of the face's vacuum level. The lines are for this coverage, and include the field of the species in the other cells. In three PBEsol tests outside metals, a quarter of the coverage moved a line by 0.14 to 0.37 eV, or 14 to 27% of the species' change to the vacuum level. A line also depends on its structure: bonds 0.02 Å shorter moved one molecule's Hf 4f by 0.22 eV.", "substrate": {"about": "Its own lines are of a hole on one atom near the clean slab's middle, which is only 3 Å under its outermost atoms, moved by their initial-state shifts to the mean of that element's atoms there.", "binding_energy_eV": {"Al 2p3/2": {"r²SCAN": 78.69, "HSE06": 78.57, "PBEsol": 78.47}, "O 1s": {"r²SCAN": 535.34, "HSE06": 535.24, "PBEsol": 535.46}}, "electronic_permittivity_in_the_slab's_middle_in_r²SCAN": 3.2, "change_of_the_vacuum_level_from_the_clean_face's_in_r²SCAN_eV": -0.2}, "lines": [{"line": "Al 2p3/2", "atom": "Al1", "which_is": "Al in AlEt3, bonded to 3 C, and to O and Al of the surface", "atoms_like_it_with_itself": 1, "bond_lengths_ang": {"C": [1.99, 2.0, 2.29], "surface O": [1.87], "surface Al": [2.81]}, "height_over_the_clean_face's_outermost_heavy_atom_ang": 1.7, "binding_energy_eV": {"r²SCAN": 78.35, "HSE06": 78.31, "PBEsol": 78.24}, "shifts": [{"from": "the substrate's own line", "eV": {"r²SCAN": -0.34, "HSE06": -0.26, "PBEsol": -0.24}, "initial-state_part_in_r²SCAN_eV": -0.24, "final-state_part_in_r²SCAN_eV": -0.1}, {"from": "free AlEt3's Al bonded to 3 C", "eV": {"r²SCAN": -0.55, "HSE06": -0.57, "PBEsol": -0.64}, "initial-state_part_in_r²SCAN_eV": 0.56, "final-state_part_in_r²SCAN_eV": -1.11}], "in_r²SCAN": {"bader_charge_without_and_with_the_hole_e": [2.33, 2.32], "species'_gain_of_bader_electrons_with_the_hole": 0.22, "correction_for_the_hole's_images_already_included_eV": 2.46}}, {"line": "C 1s", "atom": "C2", "which_is": "C in AlEt3, bonded to 2 H, C and Al, and to Al of the surface", "atoms_like_it_with_itself": 1, "bond_lengths_ang": {"H": [1.09, 1.11], "C": [1.54], "Al": [2.29], "surface Al": [2.04]}, "height_over_the_clean_face's_outermost_heavy_atom_ang": 2.4, "binding_energy_eV": {"r²SCAN": 289.13, "HSE06": 289.15, "PBEsol": 289.24}, "shifts": [{"from": "free AlEt3's C bonded to 2 H, C and Al", "eV": {"r²SCAN": -0.23, "HSE06": -0.25, "PBEsol": -0.24}, "initial-state_part_in_r²SCAN_eV": 0.81, "final-state_part_in_r²SCAN_eV": -1.04}], "in_r²SCAN": {"bader_charge_without_and_with_the_hole_e": [-0.8, -1.41], "species'_gain_of_bader_electrons_with_the_hole": 0.14, "correction_for_the_hole's_images_already_included_eV": 2.5}}, {"line": "C 1s", "atom": "C3", "which_is": "C in AlEt3, bonded to 2 H, C and Al", "atoms_like_it_with_itself": 1, "bond_lengths_ang": {"H": [1.09, 1.1], "C": [1.54], "Al": [2.0]}, "height_over_the_clean_face's_outermost_heavy_atom_ang": 2.5, "binding_energy_eV": {"r²SCAN": 288.22, "HSE06": 288.25, "PBEsol": 288.36}, "shifts": [{"from": "free AlEt3's C bonded to 2 H, C and Al", "eV": {"r²SCAN": -1.14, "HSE06": -1.15, "PBEsol": -1.12}, "initial-state_part_in_r²SCAN_eV": -0.25, "final-state_part_in_r²SCAN_eV": -0.89}], "in_r²SCAN": {"bader_charge_without_and_with_the_hole_e": [-0.59, -1.28], "species'_gain_of_bader_electrons_with_the_hole": 0.11, "correction_for_the_hole's_images_already_included_eV": 2.52}}, {"line": "C 1s", "atom": "C4", "which_is": "C in AlEt3, bonded to 2 H, C and Al", "atoms_like_it_with_itself": 1, "bond_lengths_ang": {"H": [1.1, 1.1], "C": [1.54], "Al": [1.99]}, "height_over_the_clean_face's_outermost_heavy_atom_ang": 2.7, "binding_energy_eV": {"r²SCAN": 288.65, "HSE06": 288.67, "PBEsol": 288.76}, "shifts": [{"from": "free AlEt3's C bonded to 2 H, C and Al", "eV": {"r²SCAN": -0.72, "HSE06": -0.73, "PBEsol": -0.71}, "initial-state_part_in_r²SCAN_eV": 0.15, "final-state_part_in_r²SCAN_eV": -0.87}], "in_r²SCAN": {"bader_charge_without_and_with_the_hole_e": [-0.58, -1.27], "species'_gain_of_bader_electrons_with_the_hole": 0.11, "correction_for_the_hole's_images_already_included_eV": 2.54}}, {"line": "C 1s", "atom": "C5", "which_is": "C in AlEt3, bonded to 3 H and C", "atoms_like_it_with_itself": 1, "bond_lengths_ang": {"H": [1.09, 1.09, 1.09], "C": [1.54]}, "height_over_the_clean_face's_outermost_heavy_atom_ang": 2.9, "binding_energy_eV": {"r²SCAN": 289.71, "HSE06": 289.7, "PBEsol": 289.72}, "shifts": [{"from": "free AlEt3's C bonded to 3 H and C", "eV": {"r²SCAN": -0.64, "HSE06": -0.65, "PBEsol": -0.65}, "initial-state_part_in_r²SCAN_eV": 0.32, "final-state_part_in_r²SCAN_eV": -0.96}], "in_r²SCAN": {"bader_charge_without_and_with_the_hole_e": [-0.03, -1.1], "species'_gain_of_bader_electrons_with_the_hole": 0.1, "correction_for_the_hole's_images_already_included_eV": 2.57}}, {"line": "C 1s", "atom": "C6", "which_is": "C in AlEt3, bonded to 3 H and C", "atoms_like_it_with_itself": 2, "bond_lengths_ang": {"H": [1.09, 1.1, 1.12], "C": [1.54]}, "height_over_the_clean_face's_outermost_heavy_atom_ang": 2.5, "binding_energy_eV": {"r²SCAN": 290.15, "HSE06": 290.17, "PBEsol": 290.16}, "shifts": [{"from": "free AlEt3's C bonded to 3 H and C", "eV": {"r²SCAN": -0.19, "HSE06": -0.18, "PBEsol": -0.21}, "initial-state_part_in_r²SCAN_eV": 0.97, "final-state_part_in_r²SCAN_eV": -1.16}], "in_r²SCAN": {"bader_charge_without_and_with_the_hole_e": [-0.04, -1.11], "species'_gain_of_bader_electrons_with_the_hole": 0.12, "range_of_the_like_atoms'_initial-state_shifts_from_this_one_eV": [0.0, 0.31], "correction_for_the_hole's_images_already_included_eV": 2.5}}, {"line": "Al 2p3/2", "atom": "Al7", "which_is": "surface Al bonded to 3 O, and to C and Al of the species", "atoms_like_it_with_itself": 1, "bond_lengths_ang": {"O": [1.72, 1.74, 1.75], "species C": [2.04], "species Al": [2.81]}, "height_over_the_clean_face's_outermost_heavy_atom_ang": 0.4, "binding_energy_eV": {"r²SCAN": 78.09, "HSE06": 78.01, "PBEsol": 77.98}, "shifts": [{"from": "the substrate's own line", "eV": {"r²SCAN": -0.6, "HSE06": -0.56, "PBEsol": -0.49}, "initial-state_part_in_r²SCAN_eV": -0.77, "final-state_part_in_r²SCAN_eV": 0.17}], "in_r²SCAN": {"bader_charge_without_and_with_the_hole_e": [2.45, 2.85], "correction_for_the_hole's_images_already_included_eV": 2.3}}, {"line": "O 1s", "atom": "O8", "which_is": "surface O bonded to 3 Al, and to Al of the species", "atoms_like_it_with_itself": 1, "bond_lengths_ang": {"Al": [1.8, 1.88, 2.03], "species Al": [1.87]}, "height_over_the_clean_face's_outermost_heavy_atom_ang": -0.1, "binding_energy_eV": {"r²SCAN": 536.23, "HSE06": 536.14, "PBEsol": 536.3}, "shifts": [{"from": "the substrate's own line", "eV": {"r²SCAN": 0.89, "HSE06": 0.91, "PBEsol": 0.84}, "initial-state_part_in_r²SCAN_eV": 0.71, "final-state_part_in_r²SCAN_eV": 0.18}], "in_r²SCAN": {"bader_charge_without_and_with_the_hole_e": [-1.69, -0.98], "correction_for_the_hole's_images_already_included_eV": 2.26}}, {"line": "O 1s", "atom": "O9", "which_is": "surface O bonded to 5 Al", "atoms_like_it_with_itself": 2, "bond_lengths_ang": {"Al": [1.86, 1.92, 2.0, 2.13, 2.18]}, "height_over_the_clean_face's_outermost_heavy_atom_ang": -2.2, "binding_energy_eV": {"r²SCAN": 535.74, "HSE06": 535.64, "PBEsol": 535.85}, "shifts": [{"from": "the substrate's own line", "eV": {"r²SCAN": 0.4, "HSE06": 0.4, "PBEsol": 0.38}, "initial-state_part_in_r²SCAN_eV": 0.46, "final-state_part_in_r²SCAN_eV": -0.06}], "in_r²SCAN": {"bader_charge_without_and_with_the_hole_e": [-1.7, -0.99], "correction_for_the_hole's_images_already_included_eV": 2.13}}, {"line": "Al 2p3/2", "atom": "Al10", "which_is": "surface Al bonded to 6 O", "atoms_like_it_with_itself": 1, "bond_lengths_ang": {"O": [1.73, 1.73, 1.8, 2.16, 2.18, 2.24]}, "height_over_the_clean_face's_outermost_heavy_atom_ang": -0.6, "binding_energy_eV": {"r²SCAN": 78.7, "HSE06": 78.62, "PBEsol": 78.5}, "shifts": [{"from": "the substrate's own line", "eV": {"r²SCAN": 0.01, "HSE06": 0.04, "PBEsol": 0.03}, "initial-state_part_in_r²SCAN_eV": -0.13, "final-state_part_in_r²SCAN_eV": 0.14}], "in_r²SCAN": {"bader_charge_without_and_with_the_hole_e": [2.48, 2.9], "correction_for_the_hole's_images_already_included_eV": 2.19}}], "agreement_of_the_functionals": {"shifts_whose_sign_they_agree_on": 10, "shifts_whose_sign_they_disagree_on": 0, "other_shifts_within_0.1_eV_of_zero_in_one_or_more": 1, "their_mean_span": "0.05 eV, or 9% of the shifts' mean size"}, "clean_face's_top_atoms'_binding_energies_in_r²SCAN_eV": ["Al bonded to 3 O, 0.0 Å deep: 79.04", "O bonded to 3 Al, 0.1 Å deep: 535.48", "Al bonded to 6 O, 1.0 Å deep: 78.19", "Al bonded to 6 O, 1.3 Å deep: 78.65"], "structure": {"about": "In Å, with z along the outward normal. The atoms with lines are numbered, and the rest of the species and the slab's nearest atoms follow.", "cell_ang": [[12.576, 0.0, 0.0], [-6.288, 10.891, 0.0], [0.0, 0.0, 21.0]], "atoms": ["Al1 0.00 0.00 0.00", "C2 -1.54 -1.55 0.68", "C3 1.64 -0.83 0.81", "C4 -0.61 1.63 0.97", "C5 -2.92 -1.09 1.22", "C6 1.81 -2.36 0.75", "Al7 -1.78 -1.72 -1.34", "O8 0.50 0.30 -1.77", "O9 0.38 1.94 -3.93", "Al10 1.81 1.39 -2.37", "C -1.96 2.35 0.79", "H -1.81 3.36 0.37", "H -2.69 1.74 0.21", "H -2.49 2.54 1.73", "H -0.51 1.37 2.03", "H 0.20 2.35 0.78", "H -3.70 -1.19 0.46", "H -3.23 -1.68 2.09", "H -2.88 -0.05 1.52", "H -0.80 -1.42 1.47", "H -1.53 -2.65 0.61", "H 1.14 -2.84 0.03", "H 2.88 -2.64 0.58", "H 1.59 -2.85 1.70", "H 2.47 -0.35 0.28", "H 1.73 -0.51 1.85", "O -3.06 -2.75 -1.86", "O 3.36 0.80 -1.89", "O 1.53 3.03 -1.90", "O -0.24 -2.29 -1.91", "O -2.04 -0.09 -1.90", "Al 1.81 1.40 -4.99", "Al 0.89 -1.25 -2.77", "Al -0.95 0.86 -3.06", "Al 0.00 3.48 -2.70", "Al -2.66 2.92 -1.49", "Al 0.00 3.52 -5.31", "Al 2.68 -3.25 -1.48", "O 2.00 -0.11 -3.91", "O 3.04 2.36 -3.96", "O 1.43 -4.33 -1.88", "O -3.95 1.89 -1.88", "O -1.13 2.34 -1.94", "O -4.69 -0.74 -1.84", "O 2.42 -1.64 -1.94", "O 1.11 4.45 -4.01", "O -1.36 3.94 -4.02", "O -0.47 -0.70 -4.04", "O 1.51 2.85 -6.20", "O 0.70 0.42 -6.21"]}, "run_times": ["the ground state of a slab in VASP, in PBEsol and then r²SCAN and then HSE06, with its answer to a field (162 atoms): 1,610 s on 16 vCPUs (AMD EPYC).", "a core hole of a slab in VASP, in PBEsol and then r²SCAN and then HSE06, 10 runs (162 atoms): 698 to 1,273 s each on 16 vCPUs (AMD EPYC, Intel Xeon)."]}